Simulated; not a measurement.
{"formula": "Na2Sn5Br12", "space_group": "C2/m", "property": "relaxed structure and formation energy", "method": {"name": "r²SCAN+rVV10", "program": "dft"}, "notes": ["A learned potential took the relaxation's first steps, and DFT finished it. No distortion of lower symmetry was looked for, except any that an order of spins or orbitals brings, so the crystal may be unstable against one.", "The values with spin–orbit coupling rest on a further run, with no atom moved. All the others leave it out.", "The hull is built from a list of measured and predicted phases of these elements, in the same method. Most of those were relaxed by a learned potential and then loosely by DFT, which in a few left the potential's cell as it was.", "A label such as Sn1 counts that element's sites, in the structure's order.", "The formation energy is relative to bcc Na, grey Sn and solid Br₂.", "Our list of phases has no other structure of this formula, so none was compared.", "The gap of a halide in r²SCAN+rVV10 is typically 25 to 35% too narrow, by our tests."], "values": {"formation_energy_eV_per_atom": -0.968, "energy_above_hull_meV_per_atom": 68, "cohesive_energy_eV_per_atom": 2.94, "band_gap_eV": 1.94, "gap_is_direct": false, "least_direct_gap_eV": 2.05, "density_g_per_cm3": 4.16, "volume_Å3_per_atom": 33.55, "magnetic_order": "none", "formation_energy_with_spin_orbit_eV_per_atom": -0.959, "band_gap_with_spin_orbit_eV": 1.89, "least_direct_gap_with_spin_orbit_eV": 1.99, "dimensions_of_bonding": 3, "is_polar": false, "nearest_neighbours_Å": {"Sn–Br": 2.74, "Na–Br": 2.84}, "neighbours": {"Na": "6 Br (2 at 2.84, 2 at 2.97 and 2 at 3.16 Å) [NaBr₆ octahedron, uneven bonds, angles 80 to 98°]", "Sn1": "6 Br (4 at 2.89 and 2 at 3.15 Å) [SnBr₆ octahedron, angles 84 to 96°]", "Sn2": "5 Br (3 at 2.81 and 2 at 3.13 Å) [1 more Br at 3.51 Å]", "Sn3": "5 Br (2 at 2.74, 1 at 2.76 and 2 at 3.28 Å) [2 more Br at 3.74 Å]", "Br1": "2 Sn at 2.81 and 3.15 Å and 2 Na at 3.16 Å", "Br2": "1 Sn at 2.76 Å and 2 Na at 2.97 Å", "Br3": "2 Sn at 2.74 and 2.89 Å (143° apart)", "Br4": "3 Sn (1 at 2.81, 1 at 3.13 and 1 at 3.28 Å) and 1 Na at 2.84 Å"}, "lowest_mixture_of_other_formulas": [{"formula": "SnBr2", "space_group": "Pnma", "share_of_atoms": 0.789, "formation_energy_eV_per_atom": -0.832, "structure_is_from": "the Materials Project"}, {"formula": "NaBr", "space_group": "Fm-3m", "share_of_atoms": 0.21, "formation_energy_eV_per_atom": -1.8, "structure_is_from": "the Materials Project"}], "energy_above_that_mixture_meV_per_atom": 68}, "structure": {"cell": {"a": 15.452, "b": 8.46, "c": 10.347, "beta": 109.48}, "sites": [["Na", "4g", 0, 0.2459, 0], ["Sn", "2c", 0, 0, 0.5], ["Sn", "4i", 0.2473, 0, 0.0033], ["Sn", "4i", 0.3378, 0, 0.6359], ["Br", "4i", 0.0656, 0, 0.8223], ["Br", "4i", 0.4834, 0, 0.1884], ["Br", "8j", 0.128, 0.2531, 0.5111], ["Br", "8j", 0.1906, 0.2302, 0.1537]], "relaxed_in": "r²SCAN+rVV10", "before_relaxation": {"source": "a calculated one from the Alexandria database", "space_group": "C2/m", "cell": {"a": 15.942, "b": 8.644, "c": 10.723, "beta": 111.13}, "sites": [["Na", "4g", 0, 0.2499, 0], ["Sn", "2c", 0, 0, 0.5], ["Sn", "4i", 0.2518, 0, 0.0054], ["Sn", "4i", 0.3401, 0, 0.6356], ["Br", "4i", 0.0699, 0, 0.8302], ["Br", "4i", 0.4832, 0, 0.1841], ["Br", "8j", 0.1276, 0.2419, 0.4996], ["Br", "8j", 0.1949, 0.2642, 0.1478]]}}, "notes_on_the_results": {"notes": ["Through its 6 Br, Na shares edges with 2 Na and 4 Sn, and corners with 4 Sn. Through its 6 Br, Sn1 shares corners with 4 Na and 6 Sn (Sn–Br–Sn 127 to 143°). Through its 5 Br, Sn2 shares edges with 2 Na and 3 Sn, and corners with 2 Na and 3 Sn (Sn–Br–Sn 127 to 170°). Through its 5 Br, Sn3 shares edges with 2 Na and 1 Sn, and corners with 4 Sn (Sn–Br–Sn 143 to 170°).", "No moments survive from a start with parallel spins.", "The band gap is indirect, from a point near k = (0.59, 0, 0.23) to Γ. The least direct gap lies at Γ. Here k is in the reciprocal axes of the conventional cell."], "on_the_method": {"known_error": "On compounds with a large volume per atom in our tests, it missed measured formation enthalpies by 0.06 eV per atom and volumes by 1.7% on average. Its competing phases and elements may have used any of our builds. Put on one zero, their energies agreed within 0.13 meV per atom in nine of ten, but about one magnetic run in fifty ended in another state."}}, "run_times": {"relaxation_and_ground_state": ["The learned potential PET-MAD, first guess at the structure, which DFT may not use (19 atoms): 19 s on 4 vCPUs (Intel Xeon).", "r²SCAN+rVV10 single point (19 atoms, 18 k-points, spin-polarised): 6 s on 16 vCPUs (Intel Xeon).", "r²SCAN+rVV10 single point (19 atoms, 15 k-points): 27 s on 4 vCPUs (Intel Xeon).", "r²SCAN+rVV10 relaxation, 2 runs (19 atoms): 22 s (72 k-points, 2 steps) and 36 s (18 k-points, 12 steps) on 16 vCPUs (Intel Xeon).", "r²SCAN+rVV10 single point with band energies, 3 runs (19 atoms, 18 k-points): from 8 s (bands at 16 k-points) to 24 s (bands at 45 k-points) on 16 vCPUs (Intel Xeon), summing to 44 s.", "r²SCAN+rVV10+SOC single point with band energies (19 atoms, 15 k-points, bands at 10 k-points): 20 s on 16 vCPUs (Intel Xeon).", "Together these used 37 vCPU-minutes."]}}